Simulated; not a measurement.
{"formula": "CaMgAl3", "space_group": "I-4m2", "property": "Bader charges", "method": {"name": "r²SCAN, with Bader's analysis of the density", "program": "our DFT code", "known_error": "In our tests on over 100 crystals, our DFT code's and VASP's mean charges of an element differed by 0.01 e in the median, and by about 0.3 e at most, in perchlorates, where our DFT code's match a calculation with all the electrons."}, "notes": ["Sites are numbered by element in the order of the structure's list, and are given only where an element's atoms differ by 0.05 e or more.", "A Bader charge is not an oxidation state: in a salt it's usually smaller, and in an alloy it also counts how the atoms share the space.", "Our own script averages the atoms' charges, and gives any maximum of the density on a bond between two like atoms of a non-metal or metalloid to those atoms.", "Electrons between the atoms, as in an electride, count as an atom's unless the density has a maximum there."], "values": {"mean_charges_e": {"Ca": 1.37, "Mg": 1.45, "Al": -0.94}, "charges_of_unlike_sites_e": {"Al1": -0.31, "Al2": -1.26}, "mean_basin_volumes_Å3": {"Ca": 15.6, "Mg": 7.3, "Al": 29.5}}, "structure": {"cell": {"a": 4.352, "c": 11.75}, "sites": [["Ca", "2a", 0, 0, 0], ["Mg", "2c", 0, 0.5, 0.25], ["Al", "2d", 0, 0.5, 0.75], ["Al", "4e", 0, 0, 0.3915]], "relaxed_in": "r²SCAN", "starting_structure": "a calculated one from the Open Quantum Materials Database"}, "ground_state": {"method": "r²SCAN", "program": "our DFT code", "energy_above_hull_meV_per_atom": 23, "magnetic_order": "none"}, "run_times": {"this_property": ["Our DFT code, r²SCAN single point with Bader charges (5 atoms, 864 k-points): 11 s on 4 vCPUs (AMD EPYC)."]}}